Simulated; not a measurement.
{"formula": "YScSe3", "space_group": "R3", "property": "spin–orbit splittings at the band edges", "method": {"name": "r²SCAN with spin–orbit coupling", "program": "dft", "known_error": "In our tests on 11 semiconductors with no atom heavier than tellurium, r²SCAN's split-off energies were typically 5% under the measured ones (in Carrier and Wei, arXiv:cond-mat/0403409), while its gaps are usually too narrow, and its spin splittings have had only one test against measurement (Sakano et al., arXiv:1205.3005)."}, "notes": ["The bands, and so the gap, were made self-consistent with spin–orbit coupling, with no atom moved.", "Coordinates of k are in the reciprocal axes of the conventional cell.", "The remaining notes are on the crystal's structure and ground state.", "The gap in r²SCAN+rVV10 is typically 20 to 30% too narrow, by our tests."], "values": {"r²SCAN_gap_without_the_coupling_eV": 1.68, "r²SCAN_gap_with_the_coupling_eV": 1.55, "valence_top_at": "Γ", "conduction_bottom_at": "near k = (0.33, 0.29, 0.36)", "valence_split_off_energy_eV": 0.42, "valence_spin_splitting_meV": 0, "valence_spin_splitting_coefficient_α_eV_Å": 0.05, "conduction_spin_splitting_meV": 5}, "structure": {"cell": {"a": 6.942, "c": 19.097}, "sites": [["Y", "3a", 0, 0, 0], ["Y", "3a", 0, 0, 0.3099], ["Sc", "3a", 0, 0, 0.4943], ["Sc", "3a", 0, 0, 0.6736], ["Se", "9b", 0.0085, 0.6883, 0.4106], ["Se", "9b", 0.017, 0.3716, 0.2466]], "relaxed_in": "r²SCAN+rVV10", "starting_structure": "a calculated one from the Alexandria database"}, "ground_state": {"method": "r²SCAN+rVV10", "program": "dft", "energy_above_hull_meV_per_atom": 38, "magnetic_order": "none"}, "notes_on_the_results": {"notes": ["Without the coupling, the valence edge at Γ has three levels within 53 meV. With it, the second pair of levels there lies 38 meV lower than the first, and the third 438 meV lower. That fits one threefold level which the crystal field has split, with a split-off energy of 417 meV, though the levels' orbitals weren't examined.", "Without the coupling, the conduction edge isn't a threefold level that lies clear of the other bands, so it gets no split-off energy.", "Spins at the valence edge: the band's two branches lie within 1 meV of each other. Near Γ they part by 2αk, with a linear coefficient α of 0.05 eV Å across [0 0 1] and under 0.05 along it. The spins point towards the point or away from it, in a radial pattern, one way where k lies along [0 0 1] and the other way where it lies across that. Their component along any one axis makes up at most 47% of their squared length, with each direction of k weighted by its splitting squared. But the spin–orbit field that splits the branches keeps less to one axis than the spins do, since they follow it more fully along some axes than along others. The field's share, which is the largest α² over the sum of α² along α's three principal axes, is 43%, and counts as the overall share. Rashba's pattern makes up 2% of the spins' squared length, with the same weights.", "Spins at the conduction edge: the band's two branches lie 5.3 meV apart. The edge is a valley away from the k-points at which time reversal makes them meet, so it has no linear coefficient."]}, "run_times": {"this_property": ["r²SCAN single point, 2 runs (10 atoms): 10 s (50 k-points) and 23 s (162 k-points) on 4 vCPUs (Intel Xeon).", "r²SCAN single point with band energies, 3 runs (10 atoms, 50 k-points): from 13 s (bands at 15 k-points) to 18 s (bands at 26 k-points) on 4 vCPUs (Intel Xeon), summing to 49 s.", "r²SCAN+SOC single point with band energies (10 atoms, 50 k-points, with a search for the band edges over many further k-points): 43 s on 16 vCPUs (Intel Xeon).", "Together these used 17 vCPU-minutes."]}}